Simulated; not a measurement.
{"material": "amorphous SiO₂/largely crystalline HfO₂ with an oxide layer of 75% La and 25% Ac", "family": "dipole layers between amorphous silica and largely crystalline hafnia", "design": {"dopant": "Ac", "codopant": "La", "share": 75}, "added_cations_1e14_per_cm2": {"Ac": 1.81, "La": 5.44}, "method": "Learned potentials made this structure. NEP89 quenched the two films, and PET-MAD relaxed them, and then, with every mass set to 25 u, melted the middle of the stack at 5000 K, held it at 3200 K for 4.5 ps, cooled it to 1400 K in 9 ps and then to 100 K, and relaxed it. r²SCAN at 500 eV (PAW, Γ point, dipole correction) then relaxed it for up to 12 steps, towards 0.12 eV/Å. Atoms tagged 0 stayed where the potentials put them, and those tagged 2 moved as one body. The undoped stacks' and crystalline oxides' values were calculated beforehand in the DFT code, with the same PAW files. A threshold shift is the vacuum step of a blank, which is the same stack with a layer of HfO₂, less this stack's.", "check_against_measurements": "This method missed its check: for six elements, differences between mean shifts were 0.32 V off, where 0.25 was allowed and predicting no change gives 0.44. That supports a large change's direction, and not its size. The other quantities are unchecked. No measured shift was compared for Ac.", "limits": "There is no silicon channel, gate metal or fixed charge, and the layer was put at the interface by hand. The potentials have no explicit long-range electrostatics. PET-MAD's energies favour large dipoles more than r²SCAN's do, so it probably exaggerates differences between layers. The slab's free faces can set its gap. The melt's height is fixed by an assumed volume for each oxide, which the added thickness mostly repeats.", "note": "This is one small glass. Its step scatters from glass to glass by 0.6 to 1.2 V, depending on the layer, so only the mean of many is a prediction. A state's shares are as the DFT code divides it among the atoms, and another division would give other shares.", "zero_of_the_shifts": "The blank only adds HfO₂ to HfO₂, which should shift nothing, yet its vacuum step lies 0.26 ± 0.05 V from that of the stack with no layer, for an unknown cause. So the zero of these shifts is unsure by about that much, and those from the blank were mostly more negative than the measured ones.", "threshold_shift_of_all_cells_V": {"mean": -0.598, "standard_error": 0.068, "cells": 128, "mean_from_the_stack_with_no_layer": -0.333}, "r2SCAN": {"vacuum_step_hafnia_less_silica_eV": -1.898, "slab_gap_eV": 2.121, "highest_filled_state_shares": {"O": 0.94, "Si": 0.03, "Hf": 0.0, "La": 0.01, "Ac": 0.01}, "lowest_empty_state_shares": {"O": 0.44, "Si": 0.0, "Hf": 0.56, "La": 0.0, "Ac": 0.0}, "threshold_shift_V": 0.481, "largest_force_left_eV_per_angstrom": 0.104, "dopants": {"Ac": {"effective_coordination_number": 4.93, "oxygen_bond_angstrom": 2.494, "share_of_its_oxygens_on_Si": 0.75, "share_of_its_oxygens_on_Hf": 0.5}, "La": {"effective_coordination_number": 4.93, "oxygen_bond_angstrom": 2.414, "share_of_its_oxygens_on_Si": 0.71, "share_of_its_oxygens_on_Hf": 0.46}}, "Si_O_Si_bridges": 35, "oxygens_on_one_Si": 26, "O_O_bonds": 0}, "structure_from_the_learned_potentials": {"cell_angstrom": [10.5, 10.5, 30.0], "elements": "O O O O O O Si O O O O O Si Si O O Si O O Si O O Si Si O O O Si O Si Si O O O O O Si O O O Si O O Si Si Si O Si Si Si Si Si O O Si Si O O O O O Si O O Si O O O O O O O Hf O Hf Hf O Hf Hf Hf O Hf O O O O O O O Hf Hf O Hf Hf O O O O Hf O O O Hf O O O O Hf O O O O O Hf O O O Hf Hf Hf O Hf O O O Hf Hf O O O O O O O O O O Hf Hf O O O Hf O O La La O La La O O Ac O O O O O La Ac La O O O", "tags": "11011101000011110100001111110101011001101010001011111001111110011000000121112121222212212121211121221121211211122111211112222122112212222121112211111111111111111111", "positions_angstrom": [[9.307, 6.386, 12.062], [2.288, 9.38, 9.595], [5.738, 10.232, 6.466], [4.531, 5.638, 11.208], [4.121, 0.047, 10.991], [3.86, 3.323, 12.433], [6.43, 6.566, 7.694], [8.319, 4.307, 10.525], [1.25, 0.537, 7.579], [0.655, 1.933, 5.459], [3.642, 8.702, 6.904], [6.142, 5.999, 9.216], [3.994, 4.08, 10.999], [5.06, 6.772, 10.236], [10.033, 1.414, 9.296], [9.18, 0.873, 16.368], [0.728, 7.141, 8.095], [2.163, 1.531, 9.72], [9.621, 7.134, 5.548], [8.644, 1.46, 8.433], [10.139, 5.967, 7.853], [3.02, 0.403, 5.786], [1.996, 8.929, 18.363], [8.461, 2.12, 13.125], [8.333, 8.099, 13.614], [7.252, 2.489, 12.044], [2.412, 7.74, 11.727], [5.377, 9.663, 11.643], [0.461, 9.756, 5.353], [8.447, 6.471, 13.429], [0.999, 1.764, 8.616], [2.553, 4.186, 10.298], [2.16, 6.698, 7.443], [9.148, 5.692, 14.694], [5.478, 3.447, 10.392], [4.944, 6.432, 6.98], [1.363, 0.512, 5.963], [7.537, 2.262, 9.284], [8.725, 0.508, 13.143], [7.773, 0.113, 8.207], [3.173, 0.229, 9.685], [8.379, 9.39, 6.037], [5.184, 9.859, 13.272], [7.14, 9.61, 7.094], [4.124, 10.233, 6.844], [3.674, 7.267, 7.615], [10.06, 2.683, 19.8], [10.28, 2.947, 6.444], [2.423, 6.886, 13.12], [5.451, 6.202, 14.028], [1.465, 8.469, 10.65], [7.113, 3.232, 10.528], [1.577, 5.511, 12.974], [0.056, 8.493, 7.5], [9.87, 8.713, 6.047], [10.367, 1.816, 16.956], [9.769, 3.082, 12.971], [0.324, 9.349, 11.293], [6.764, 10.292, 11.211], [4.048, 6.734, 13.433], [6.753, 4.219, 16.707], [9.252, 5.818, 6.496], [8.962, 2.128, 6.982], [5.507, 8.073, 11.134], [5.167, 4.408, 16.345], [9.746, 4.379, 5.852], [3.961, 7.389, 9.21], [6.796, 8.162, 7.757], [7.65, 5.815, 6.902], [4.055, 0.388, 8.337], [0.745, 3.134, 7.759], [0.808, 7.234, 9.719], [5.218, 6.793, 23.116], [8.439, 1.062, 21.01], [0.088, 7.719, 20.302], [7.657, 9.496, 20.808], [5.217, 2.909, 24.59], [7.001, 2.739, 20.458], [3.467, 4.205, 24.22], [5.796, 0.153, 18.37], [1.718, 2.91, 24.592], [6.969, 9.456, 24.217], [10.468, 0.426, 22.831], [6.967, 2.955, 22.635], [1.955, 7.811, 14.352], [5.22, 8.161, 24.588], [5.217, 0.102, 24.642], [1.987, 4.202, 20.607], [3.466, 2.954, 22.635], [10.492, 4.232, 20.784], [3.468, 9.456, 24.217], [0.664, 7.966, 18.293], [6.965, 4.205, 24.22], [6.864, 5.82, 20.426], [0.953, 5.34, 16.667], [5.699, 4.234, 20.099], [3.468, 0.427, 22.828], [4.006, 1.048, 18.716], [8.716, 6.792, 23.118], [10.471, 8.206, 22.631], [1.824, 1.503, 20.987], [5.157, 6.918, 20.976], [10.468, 9.453, 24.219], [5.359, 9.583, 20.364], [3.469, 5.678, 22.83], [10.386, 5.793, 19.503], [7.014, 1.92, 18.624], [1.717, 6.791, 23.115], [8.282, 4.383, 20.769], [2.786, 3.182, 18.424], [5.242, 1.818, 21.006], [8.718, 8.16, 24.588], [8.717, 0.102, 24.647], [2.938, 1.576, 17.002], [9.468, 3.21, 17.076], [8.54, 7.276, 20.978], [10.468, 2.953, 22.638], [6.111, 7.299, 17.172], [0.125, 0.812, 20.112], [7.596, 2.388, 16.645], [7.937, 7.751, 16.54], [5.219, 1.542, 23.117], [3.469, 8.205, 22.633], [1.717, 5.351, 24.643], [5.217, 5.351, 24.644], [3.37, 2.605, 20.272], [1.718, 1.542, 23.119], [8.719, 2.911, 24.592], [1.855, 9.561, 19.893], [5.668, 7.339, 15.187], [8.714, 5.351, 24.646], [6.966, 5.678, 22.83], [1.835, 7.077, 21.015], [6.971, 8.206, 22.632], [1.717, 8.16, 24.586], [6.97, 0.43, 22.829], [1.718, 0.101, 24.645], [3.786, 8.415, 20.581], [10.467, 4.205, 24.221], [7.178, 6.362, 18.614], [3.259, 7.86, 18.683], [4.367, 3.013, 16.33], [8.72, 1.543, 23.12], [10.465, 5.678, 22.832], [1.165, 2.197, 16.055], [9.296, 5.965, 17.166], [8.657, 9.136, 11.512], [7.619, 2.375, 14.562], [3.676, 9.05, 15.112], [0.008, 4.753, 10.961], [2.392, 9.88, 17.136], [3.548, 0.842, 15.235], [7.802, 9.75, 15.152], [6.844, 6.013, 13.227], [9.666, 9.522, 20.331], [4.64, 5.687, 17.202], [0.554, 0.995, 18.189], [6.334, 0.793, 16.448], [2.329, 5.484, 18.453], [5.072, 2.038, 13.768], [0.612, 4.254, 14.636], [7.424, 9.581, 18.926], [5.245, 9.043, 17.254], [5.142, 4.754, 14.73]]}, "structure_after_r2SCAN": {"cell_angstrom": [10.5, 10.5, 30.0], "elements": "O O O O O O Si O O O O O Si Si O O Si O O Si O O Si Si O O O Si O Si Si O O O O O Si O O O Si O O Si Si Si O Si Si Si Si Si O O Si Si O O O O O Si O O Si O O O O O O O Hf O Hf Hf O Hf Hf Hf O Hf O O O O O O O Hf Hf O Hf Hf O O O O Hf O O O Hf O O O O Hf O O O O O Hf O O O Hf Hf Hf O Hf O O O Hf Hf O O O O O O O O O O Hf Hf O O O Hf O O La La O La La O O Ac O O O O O La Ac La O O O", "tags": "11011101000011110100001111110101011001101010001011111001111110011000000121112121222212212121211121221121211211122111211112222122112212222121112211111111111111111111", "positions_angstrom": [[9.377, 6.456, 12.025], [2.286, 9.399, 9.537], [5.738, 10.232, 6.466], [4.563, 5.693, 11.237], [4.116, 0.062, 10.973], [3.792, 3.405, 12.411], [6.43, 6.566, 7.694], [8.351, 4.378, 10.411], [1.25, 0.537, 7.579], [0.655, 1.933, 5.459], [3.642, 8.702, 6.904], [6.142, 5.999, 9.216], [4.0, 4.146, 10.981], [5.08, 6.809, 10.233], [10.034, 1.399, 9.291], [9.262, 1.07, 16.374], [0.728, 7.141, 8.095], [2.162, 1.549, 9.72], [9.621, 7.134, 5.548], [8.644, 1.46, 8.433], [10.139, 5.967, 7.853], [3.02, 0.403, 5.786], [2.113, 9.129, 18.337], [8.541, 2.256, 13.079], [8.43, 8.224, 13.556], [7.329, 2.599, 12.004], [2.477, 7.807, 11.658], [5.422, 9.728, 11.577], [0.461, 9.756, 5.353], [8.514, 6.599, 13.38], [0.999, 1.764, 8.616], [2.603, 4.269, 10.206], [2.16, 6.698, 7.443], [9.189, 5.817, 14.657], [5.503, 3.496, 10.415], [4.944, 6.432, 6.98], [1.363, 0.512, 5.963], [7.548, 2.286, 9.27], [8.807, 0.649, 13.08], [7.773, 0.113, 8.207], [3.168, 0.244, 9.674], [8.379, 9.39, 6.037], [5.274, 9.944, 13.208], [7.14, 9.61, 7.094], [4.124, 10.233, 6.844], [3.674, 7.267, 7.615], [10.151, 2.896, 19.78], [10.28, 2.947, 6.444], [2.496, 7.027, 13.085], [5.529, 6.376, 13.973], [1.481, 8.512, 10.619], [7.145, 3.304, 10.482], [1.687, 5.635, 12.958], [0.056, 8.493, 7.5], [9.87, 8.713, 6.047], [10.452, 2.021, 16.93], [9.838, 3.225, 12.901], [0.383, 9.416, 11.291], [6.782, 10.373, 11.081], [4.125, 6.936, 13.406], [6.834, 4.408, 16.647], [9.252, 5.818, 6.496], [8.962, 2.128, 6.982], [5.552, 8.131, 11.084], [5.246, 4.576, 16.275], [9.746, 4.379, 5.852], [3.961, 7.389, 9.21], [6.796, 8.162, 7.757], [7.65, 5.815, 6.902], [4.055, 0.388, 8.337], [0.745, 3.134, 7.759], [0.802, 7.266, 9.716], [5.297, 7.053, 23.093], [8.517, 1.3, 20.992], [0.167, 7.927, 20.244], [7.762, 9.734, 20.772], [5.296, 3.169, 24.567], [7.076, 2.959, 20.41], [3.546, 4.465, 24.197], [5.883, 0.359, 18.304], [1.797, 3.169, 24.569], [7.048, 9.716, 24.194], [10.547, 0.686, 22.808], [7.046, 3.215, 22.612], [2.01, 7.989, 14.282], [5.299, 8.421, 24.564], [5.296, 0.361, 24.619], [2.067, 4.415, 20.55], [3.545, 3.214, 22.612], [10.577, 4.453, 20.744], [3.547, 9.715, 24.194], [0.776, 8.179, 18.268], [7.044, 4.465, 24.197], [6.933, 6.036, 20.407], [1.013, 5.52, 16.602], [5.772, 4.457, 20.067], [3.547, 0.687, 22.805], [4.1, 1.25, 18.676], [8.795, 7.051, 23.095], [10.55, 8.465, 22.608], [1.919, 1.725, 20.966], [5.243, 7.15, 20.969], [10.547, 9.713, 24.196], [5.449, 9.805, 20.348], [3.548, 5.938, 22.808], [10.455, 6.005, 19.464], [7.082, 2.141, 18.588], [1.796, 7.051, 23.092], [8.357, 4.598, 20.745], [2.861, 3.374, 18.373], [5.325, 2.052, 20.99], [8.797, 8.42, 24.566], [8.796, 0.362, 24.624], [3.028, 1.746, 16.932], [9.55, 3.41, 17.045], [8.618, 7.509, 20.956], [10.548, 3.213, 22.615], [6.174, 7.465, 17.123], [0.235, 1.03, 20.076], [7.675, 2.566, 16.585], [8.009, 7.898, 16.527], [5.298, 1.802, 23.094], [3.548, 8.464, 22.61], [1.796, 5.611, 24.62], [5.296, 5.611, 24.621], [3.457, 2.825, 20.2], [1.797, 1.801, 23.096], [8.798, 3.17, 24.569], [1.978, 9.787, 19.854], [5.77, 7.5, 15.144], [8.793, 5.611, 24.623], [7.045, 5.937, 22.807], [1.895, 7.32, 21.01], [7.05, 8.466, 22.609], [1.796, 8.419, 24.563], [7.049, 0.689, 22.806], [1.798, 0.36, 24.622], [3.877, 8.654, 20.551], [10.546, 4.465, 24.198], [7.22, 6.55, 18.6], [3.368, 8.053, 18.666], [4.453, 3.18, 16.284], [8.799, 1.802, 23.098], [10.544, 5.937, 22.809], [1.243, 2.378, 16.007], [9.329, 6.081, 17.108], [8.703, 9.261, 11.452], [7.716, 2.527, 14.518], [3.759, 9.202, 15.024], [0.043, 4.846, 10.882], [2.492, 10.061, 17.096], [3.633, 0.989, 15.196], [7.918, 9.895, 15.111], [6.909, 6.173, 13.157], [9.771, 9.75, 20.304], [4.698, 5.85, 17.132], [0.662, 1.216, 18.163], [6.422, 0.981, 16.406], [2.392, 5.678, 18.351], [5.154, 2.158, 13.661], [0.668, 4.397, 14.561], [7.524, 9.834, 18.91], [5.359, 9.224, 17.217], [5.208, 4.926, 14.665]]}, "run_times": ["melt and quench of 2 cells with the learned potential PET-MAD, 64 runs (164 atoms): 1,995 to 6,386 s each on 4 vCPUs (AMD EPYC, Intel Xeon).", "r²SCAN relaxation, 128 runs (164 atoms): 280 to 3,078 s each on 16 vCPUs (AMD EPYC, Intel Xeon).", "HSE06 single point, 4 runs (164 atoms): 790 to 1,304 s each on 16 vCPUs (AMD EPYC, Intel Xeon)."]}